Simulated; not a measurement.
{"material": "amorphous SiO₂/largely crystalline HfO₂ with an oxide layer of 50% C and 50% Gd", "family": "dipole layers between amorphous silica and largely crystalline hafnia", "design": {"dopant": "Gd", "codopant": "C", "share": 50}, "added_cations_1e14_per_cm2": {"C": 3.63, "Gd": 3.63}, "method": "Learned potentials made this structure. NEP89 quenched the two films, and PET-MAD relaxed them, and then, with every mass set to 25 u, melted the middle of the stack at 5000 K, held it at 3200 K for 4.5 ps, cooled it to 1400 K in 9 ps and then to 100 K, and relaxed it. r²SCAN in VASP at 420 eV (PAW, Γ point, dipole correction) then relaxed it for up to 12 steps, towards 0.12 eV/Å. Atoms tagged 0 stayed where the potentials put them, and those tagged 2 moved as one body. A threshold shift is the vacuum step of a blank, which is the same stack with a layer of HfO₂, less this stack's. The learned potential is poor for open 4f shells, so it melted Y in place of Gd, and only the DFT relaxation tells the two apart. There Gd is trivalent, with its 4f electrons held in the core, so their levels are left out of the gap. In trials with C alone, no chain of bonds joined the silica to the hafnia in 12 of 16 cells. The shift of such a cell is that of two separate faces with the oxide between them, and not of a bonded gate stack. About half of the carbon was free CO₂. Our DFT code has no PAW file of Eu, Gd or Yb with 4f in the core, so VASP calculated these cells. The undoped ones are our DFT code's.", "check_against_measurements": "This method missed its check: for six elements, differences between mean shifts were 0.32 V off, where 0.25 was allowed and predicting no change gives 0.44. That supports a large change's direction, and not its size. The other quantities are unchecked. No measured shift was compared for C. Measured with Gd alone, in other stacks: about −0.35 V from a cap of unknown dose, though +0.11 V without the gate's silicon overlayer (Caraveo-Frescas et al., Applied Physics Letters, 2012).", "limits": "There is no silicon channel, gate metal or fixed charge, and the layer was put at the interface by hand. The potentials have no explicit long-range electrostatics. PET-MAD's energies favour large dipoles more than r²SCAN's do, so it probably exaggerates differences between layers. The slab's free faces can set its gap. The melt's height is fixed by an assumed volume for each oxide, which the added thickness mostly repeats.", "note": "This is one small glass. Its step scatters from glass to glass by 0.6 to 1.2 V, depending on the layer, so only the mean of many is a prediction. A state's shares are of its weight inside VASP's PAW spheres, and another division would give other shares.", "zero_of_the_shifts": "The blank only adds HfO₂ to HfO₂, which should shift nothing, yet its vacuum step lies 0.26 ± 0.05 V from that of the stack with no layer, for an unknown cause. So the zero of these shifts is unsure by about that much, and those from the blank were mostly more negative than the measured ones.", "threshold_shift_of_all_cells_V": {"mean": -0.53, "standard_error": 0.09, "cells": 125, "mean_from_the_stack_with_no_layer": -0.276}, "r2SCAN": {"vacuum_step_hafnia_less_silica_eV": -0.182, "slab_gap_eV": 4.151, "highest_filled_state_shares": {"O": 0.91, "Si": 0.0, "Hf": 0.07, "C": 0.0, "Gd": 0.03}, "lowest_empty_state_shares": {"O": 0.61, "Si": 0.36, "Hf": 0.0, "C": 0.0, "Gd": 0.02}, "threshold_shift_V": -0.769, "largest_force_left_eV_per_angstrom": 0.486, "dopants": {"C": {"effective_coordination_number": 2.69, "oxygen_bond_angstrom": 1.256, "share_of_its_oxygens_on_Si": 0.0, "share_of_its_oxygens_on_Hf": 0.55}, "Gd": {"effective_coordination_number": 4.9, "oxygen_bond_angstrom": 2.252, "share_of_its_oxygens_on_Si": 0.12, "share_of_its_oxygens_on_Hf": 0.62}}, "Si_O_Si_bridges": 47, "oxygens_on_one_Si": 2, "O_O_bonds": 0}, "structure_from_the_learned_potentials": {"cell_angstrom": [10.5, 10.5, 30.0], "elements": "O O O O Si O O Si O O O Si O O Si O O Si O O O O O O O O O O Si O Si O Si O O Si O Si O O O O Si O Si O O Si O O Si Si Si O O Si O O O O O Si Si O Si Si O Si Si Si O O O O O O O O O O Hf Hf Hf Hf Hf O Hf O O Hf Hf O O O O O O O O Hf O O O Hf Hf O Hf O O Hf Hf O Hf O O Hf O O O O O O Hf O O Hf Hf Hf O O Hf Hf Hf O Hf O O O O O O O O O C O C O O O O O Gd O O O Gd C O O Gd O Gd O O C", "tags": "0100001010110000100011001011011001110111011010101010100011111110001101102121212122212111221212222211221212211112222121111221121121112222111112211111111111111111111111", "positions_angstrom": [[1.927, 1.31, 7.772], [8.3, 7.974, 12.194], [3.949, 4.829, 6.0], [0.362, 1.265, 5.651], [1.901, 1.433, 6.139], [4.692, 8.739, 5.516], [6.762, 6.043, 12.906], [2.369, 4.428, 6.13], [1.183, 1.165, 12.572], [0.579, 6.617, 7.574], [0.999, 6.325, 11.856], [5.758, 5.29, 11.883], [9.398, 4.539, 7.351], [5.057, 4.369, 8.201], [8.849, 8.543, 6.196], [2.846, 0.21, 5.624], [0.447, 10.231, 14.677], [0.757, 1.27, 8.888], [10.086, 7.746, 5.475], [2.122, 8.178, 5.995], [9.38, 10.418, 12.471], [9.037, 5.456, 11.796], [7.41, 8.107, 5.563], [7.438, 3.297, 8.577], [5.27, 2.691, 10.144], [5.612, 6.641, 6.81], [4.943, 7.861, 9.608], [2.606, 7.926, 10.647], [5.364, 5.053, 6.77], [0.531, 3.767, 12.068], [4.532, 2.648, 11.593], [6.166, 9.104, 7.634], [8.04, 3.655, 7.1], [2.948, 2.898, 11.547], [0.116, 4.967, 9.693], [9.764, 8.948, 9.134], [9.86, 1.13, 8.083], [0.386, 10.318, 13.079], [4.755, 1.144, 12.145], [0.897, 2.178, 10.143], [2.357, 2.89, 5.577], [8.539, 9.525, 10.054], [8.378, 6.483, 12.873], [6.804, 4.389, 6.289], [1.396, 2.47, 11.664], [1.598, 4.3, 7.586], [4.666, 8.921, 12.035], [5.981, 8.136, 6.327], [6.883, 10.177, 11.96], [1.528, 5.65, 5.376], [5.369, 10.327, 11.459], [9.491, 1.085, 6.496], [6.088, 3.826, 9.33], [8.904, 10.156, 6.044], [3.611, 9.394, 7.822], [0.962, 7.053, 6.057], [5.199, 3.867, 12.463], [0.544, 10.055, 9.236], [10.464, 7.798, 10.068], [0.992, 8.972, 12.364], [6.42, 4.994, 10.426], [8.33, 9.498, 11.669], [4.143, 7.709, 11.001], [8.875, 8.168, 7.77], [4.966, 9.235, 8.713], [0.256, 5.11, 8.089], [4.485, 6.314, 11.732], [0.041, 5.124, 11.32], [3.306, 9.262, 6.223], [1.102, 7.822, 11.235], [5.158, 10.383, 9.846], [8.444, 2.309, 6.276], [2.559, 6.626, 24.562], [2.825, 7.743, 20.23], [2.555, 1.377, 24.565], [2.497, 5.386, 21.038], [6.057, 9.066, 24.621], [7.856, 4.068, 19.55], [4.304, 1.416, 22.611], [2.09, 9.231, 17.339], [9.558, 5.255, 23.091], [4.307, 2.67, 24.195], [0.808, 7.918, 24.193], [0.872, 0.222, 16.578], [7.806, 7.919, 24.192], [3.93, 5.509, 15.001], [0.975, 6.666, 20.555], [9.606, 0.33, 20.988], [7.806, 1.419, 22.61], [0.808, 2.668, 24.194], [2.217, 9.423, 19.34], [2.558, 9.067, 24.624], [8.888, 3.799, 16.238], [0.809, 4.14, 22.805], [0.803, 1.418, 22.609], [2.558, 3.818, 24.622], [9.556, 6.623, 24.563], [7.804, 6.669, 22.608], [0.725, 0.415, 18.846], [4.056, 10.116, 16.683], [6.056, 6.625, 24.563], [9.558, 3.814, 24.616], [7.711, 0.614, 19.152], [2.56, 0.005, 23.096], [9.325, 9.737, 19.268], [6.057, 1.376, 24.565], [6.057, 5.255, 23.092], [6.054, 9.798, 17.462], [4.157, 8.182, 15.989], [6.125, 9.368, 19.353], [4.819, 6.588, 17.05], [7.807, 9.392, 22.805], [6.057, 0.005, 23.095], [9.558, 9.063, 24.616], [6.058, 3.817, 24.62], [7.88, 2.174, 20.484], [4.305, 6.666, 22.606], [5.342, 10.429, 15.125], [6.103, 5.74, 20.981], [4.771, 2.574, 18.391], [4.047, 10.366, 18.87], [4.307, 4.14, 22.805], [4.307, 7.917, 24.193], [9.351, 9.594, 17.218], [4.364, 4.561, 19.295], [7.808, 2.67, 24.193], [4.332, 1.559, 20.367], [7.89, 6.055, 20.025], [4.307, 9.39, 22.806], [9.667, 5.718, 20.885], [0.92, 1.638, 20.542], [4.242, 6.228, 20.443], [9.559, 0.005, 23.093], [0.811, 9.391, 22.806], [2.558, 5.255, 23.093], [7.807, 4.141, 22.804], [5.71, 10.416, 20.95], [7.845, 8.341, 19.719], [5.232, 7.403, 18.902], [1.327, 4.686, 16.84], [9.929, 2.793, 19.982], [9.558, 1.373, 24.566], [0.806, 6.666, 22.608], [2.608, 2.577, 20.3], [9.226, 2.601, 16.02], [2.638, 0.96, 16.254], [3.505, 4.432, 14.823], [5.992, 2.543, 20.773], [8.658, 6.188, 18.157], [0.983, 5.652, 18.761], [7.681, 8.964, 14.957], [2.826, 6.166, 17.634], [5.727, 8.417, 14.404], [9.026, 6.478, 14.311], [3.095, 3.384, 14.612], [8.624, 1.858, 15.187], [9.76, 4.184, 18.24], [1.757, 5.483, 17.683], [6.422, 6.825, 15.975], [5.138, 4.465, 17.237], [8.515, 7.349, 16.195], [0.345, 8.422, 19.784], [7.459, 0.19, 16.067], [2.471, 0.107, 20.98], [10.189, 2.085, 16.785], [4.772, 3.837, 18.302]]}, "structure_after_r2SCAN": {"cell_angstrom": [10.5, 10.5, 30.0], "elements": "O O O O Si O O Si O O O Si O O Si O O Si O O O O O O O O O O Si O Si O Si O O Si O Si O O O O Si O Si O O Si O O Si Si Si O O Si O O O O O Si Si O Si Si O Si Si Si O O O O O O O O O O Hf Hf Hf Hf Hf O Hf O O Hf Hf O O O O O O O O Hf O O O Hf Hf O Hf O O Hf Hf O Hf O O Hf O O O O O O Hf O O Hf Hf Hf O O Hf Hf Hf O Hf O O O O O O O O O C O C O O O O O Gd O O O Gd C O O Gd O Gd O O C", "tags": "0100001010110000100011001011011001110111011010101010100011111110001101102121212122212111221212222211221212211112222121111221121121112222111112211111111111111111111111", "positions_angstrom": [[1.927, 1.31, 7.772], [8.404, 7.922, 12.122], [3.949, 4.829, 6.0], [0.362, 1.265, 5.651], [1.901, 1.433, 6.139], [4.692, 8.739, 5.516], [6.711, 6.088, 12.861], [2.369, 4.428, 6.13], [1.158, 1.147, 12.553], [0.579, 6.617, 7.574], [0.915, 6.322, 11.851], [5.734, 5.277, 11.852], [9.398, 4.539, 7.351], [5.057, 4.369, 8.201], [8.849, 8.543, 6.196], [2.846, 0.21, 5.624], [0.368, 10.084, 14.564], [0.757, 1.27, 8.888], [10.086, 7.746, 5.475], [2.122, 8.178, 5.995], [9.344, 10.409, 12.386], [8.972, 5.377, 11.779], [7.41, 8.107, 5.563], [7.438, 3.297, 8.577], [5.27, 2.668, 10.125], [5.612, 6.641, 6.81], [4.932, 7.844, 9.577], [2.558, 7.81, 10.557], [5.364, 5.053, 6.77], [0.522, 3.75, 12.061], [4.532, 2.619, 11.574], [6.166, 9.104, 7.634], [8.04, 3.655, 7.1], [2.947, 2.86, 11.511], [0.103, 4.948, 9.688], [9.74, 8.947, 9.116], [9.86, 1.13, 8.083], [0.348, 10.288, 12.993], [4.777, 1.129, 12.149], [0.888, 2.171, 10.139], [2.357, 2.89, 5.577], [8.497, 9.519, 10.009], [8.356, 6.458, 12.844], [6.804, 4.389, 6.289], [1.39, 2.458, 11.66], [1.598, 4.3, 7.586], [4.55, 8.89, 11.989], [5.981, 8.136, 6.327], [6.837, 10.059, 11.943], [1.528, 5.65, 5.376], [5.324, 10.275, 11.477], [9.491, 1.085, 6.496], [6.083, 3.813, 9.324], [8.904, 10.156, 6.044], [3.611, 9.394, 7.822], [0.962, 7.053, 6.057], [5.193, 3.851, 12.432], [0.531, 10.045, 9.222], [10.423, 7.771, 10.015], [0.998, 8.991, 12.236], [6.41, 4.988, 10.408], [8.302, 9.449, 11.626], [4.093, 7.67, 10.941], [8.875, 8.168, 7.77], [4.966, 9.235, 8.713], [0.256, 5.11, 8.089], [4.452, 6.286, 11.687], [-0.007, 5.094, 11.316], [3.306, 9.262, 6.223], [1.061, 7.788, 11.171], [5.126, 10.367, 9.858], [8.444, 2.309, 6.276], [2.402, 6.478, 24.391], [2.63, 7.587, 20.083], [2.398, 1.229, 24.394], [2.37, 5.231, 20.859], [5.9, 8.919, 24.449], [7.655, 3.94, 19.48], [4.147, 1.269, 22.439], [1.917, 9.079, 17.208], [9.401, 5.107, 22.919], [4.15, 2.522, 24.023], [0.651, 7.771, 24.021], [0.702, 0.073, 16.468], [7.649, 7.772, 24.021], [3.808, 5.558, 14.587], [0.813, 6.493, 20.376], [9.503, 0.113, 20.842], [7.649, 1.271, 22.438], [0.65, 2.521, 24.022], [2.031, 9.264, 19.199], [2.401, 8.919, 24.453], [8.514, 3.424, 16.166], [0.652, 3.993, 22.633], [0.646, 1.27, 22.437], [2.401, 3.67, 24.451], [9.399, 6.476, 24.391], [7.648, 6.521, 22.436], [0.555, 0.249, 18.702], [3.861, 9.936, 16.55], [5.898, 6.478, 24.391], [9.4, 3.667, 24.444], [7.547, 0.447, 19.083], [2.403, -0.143, 22.924], [9.152, 9.583, 19.114], [5.9, 1.229, 24.394], [5.9, 5.108, 22.92], [5.87, 9.832, 17.292], [3.991, 7.956, 16.034], [5.972, 9.292, 19.17], [4.604, 6.352, 17.074], [7.65, 9.244, 22.633], [5.9, -0.142, 22.924], [9.401, 8.916, 24.444], [5.901, 3.669, 24.448], [7.66, 2.039, 20.356], [4.148, 6.519, 22.434], [5.045, 10.131, 14.896], [5.929, 5.579, 20.836], [4.41, 2.527, 18.283], [3.86, 10.225, 18.733], [4.15, 3.992, 22.634], [4.15, 7.77, 24.021], [9.158, 9.451, 17.059], [4.324, 4.755, 18.807], [7.651, 2.522, 24.022], [4.105, 1.401, 20.222], [7.722, 5.926, 19.925], [4.15, 9.242, 22.634], [9.51, 5.56, 20.742], [0.725, 1.476, 20.392], [4.09, 6.133, 20.322], [9.402, -0.143, 22.922], [0.654, 9.244, 22.635], [2.401, 5.107, 22.921], [7.65, 3.994, 22.632], [5.534, 10.262, 20.797], [7.666, 8.203, 19.526], [5.046, 7.356, 18.823], [0.872, 4.666, 16.552], [9.715, 2.605, 19.86], [9.401, 1.225, 24.394], [0.649, 6.518, 22.437], [2.408, 2.442, 20.162], [9.074, 2.318, 15.89], [2.465, 0.812, 16.15], [3.323, 4.486, 14.527], [5.768, 2.39, 20.573], [8.461, 6.015, 18.065], [0.801, 5.476, 18.587], [7.394, 8.697, 14.77], [2.524, 6.02, 17.281], [5.428, 8.017, 14.339], [8.979, 6.385, 14.287], [2.838, 3.442, 14.429], [8.676, 1.537, 14.956], [9.513, 4.002, 18.112], [1.44, 5.378, 17.406], [6.222, 6.603, 16.027], [4.73, 4.17, 16.758], [8.362, 7.261, 16.159], [0.17, 8.238, 19.604], [7.151, 0.046, 15.682], [2.309, -0.033, 20.817], [10.064, 1.926, 16.693], [4.491, 3.732, 17.952]]}, "run_times": ["melt and quench of 2 cells with the learned potential PET-MAD, 64 runs (166 atoms): 3,452 to 7,091 s each on 4 vCPUs (AMD EPYC).", "r²SCAN relaxation in VASP, 126 runs (166 atoms): 1,033 to 8,499 s each on 16 vCPUs (AMD EPYC, Intel Xeon).", "HSE06 single point in VASP, 4 runs (166 atoms): 1,476 to 3,916 s each on 16 vCPUs (AMD EPYC)."]}